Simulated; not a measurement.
{"formula": "C6H18Si2Te", "space_group": "C2/c", "property": "relaxed structure and formation energy", "method": {"name": "r²SCAN+rVV10", "program": "dft", "known_error": "On molecular and organic crystals with hydrogen in our tests, none with a Hubbard U, it put 14 formation energies 0.1 eV per atom below their measured enthalpies, and made volumes 5% too small, on average. Its competing phases and elements may have used any of our builds. Put on one zero, their energies agreed within 0.13 meV per atom in nine of ten, but about one magnetic run in fifty ended in another state."}, "notes": ["The values with spin–orbit coupling rest on a further run, with no atom moved. All the others leave it out.", "The hull is built from a list of measured and predicted phases of these elements, in the same method. Most of those were relaxed by a learned potential and then loosely by DFT, which in a few left the potential's cell as it was.", "The formation energy leaves out zero-point energy, which matters with so much hydrogen.", "The cohesive energy is relative to free atoms, and not to free molecules.", "The groups are judged by their atoms' distances, and leave out bonds to metals.", "A label such as C1 counts that element's sites, in the structure's order.", "Our list of phases has no other structure of this formula, so none was compared.", "In a crystal of molecules, the gap in r²SCAN+rVV10 was typically 35 to 45% narrower than by G₀W₀ in our tests."], "structure": {"cell": {"a": 9.446, "b": 10.891, "c": 11.594, "beta": 103.93}, "sites": [["Si", "8f", 0.1883, 0.1157, 0.2099], ["C", "8f", 0.1033, 0.2432, 0.1092], ["C", "8f", 0.2025, 0.3236, 0.6455], ["C", "8f", 0.1943, 0.4795, 0.8637], ["H", "8f", 0.0259, 0.2973, 0.1445], ["H", "8f", 0.0461, 0.2071, 0.0226], ["H", "8f", 0.1195, 0.2599, 0.6612], ["H", "8f", 0.105, 0.4238, 0.8807], ["H", "8f", 0.1475, 0.3979, 0.5888], ["H", "8f", 0.147, 0.4431, 0.3076], ["H", "8f", 0.1894, 0.3054, 0.0961], ["H", "8f", 0.2422, 0.0152, 0.5516], ["H", "8f", 0.2296, 0.2257, 0.403], ["Te", "4e", 0, 0.9674, 0.25]], "relaxed_in": "r²SCAN+rVV10", "before_relaxation": {"source": "a calculated one from the Materials Project", "space_group": "C2/c", "cell": {"a": 10.034, "b": 12.125, "c": 12.487, "beta": 103.07}, "sites": [["Si", "8f", 0.1832, 0.1149, 0.2077], ["C", "8f", 0.1041, 0.2316, 0.1159], ["C", "8f", 0.2074, 0.3313, 0.6602], ["C", "8f", 0.2113, 0.4743, 0.8646], ["H", "8f", 0.0367, 0.2807, 0.1555], ["H", "8f", 0.0432, 0.1997, 0.038], ["H", "8f", 0.1257, 0.2771, 0.676], ["H", "8f", 0.1302, 0.4226, 0.8851], ["H", "8f", 0.1601, 0.3998, 0.6076], ["H", "8f", 0.1618, 0.4577, 0.3121], ["H", "8f", 0.1832, 0.2873, 0.098], ["H", "8f", 0.2276, 0.009, 0.5587], ["H", "8f", 0.2307, 0.2166, 0.3856], ["Te", "4e", 0, 0.9859, 0.25]]}}, "values": {"formation_energy_eV_per_atom": -0.228, "energy_above_hull_meV_per_atom": 28, "cohesive_energy_eV_per_atom": 3.95, "band_gap_eV": 4.26, "gap_is_direct": false, "least_direct_gap_eV": 4.47, "density_g_per_cm3": 1.57, "volume_Å3_per_atom": 10.72, "magnetic_order": "none", "formation_energy_with_spin_orbit_eV_per_atom": -0.227, "band_gap_with_spin_orbit_eV": 4.24, "least_direct_gap_with_spin_orbit_eV": 4.43, "covalent_groups_of_non_metals_per_formula_unit": {"C6H18Si2Te": 1}, "dimensions_of_bonding": 0, "is_polar": false, "nearest_neighbours_Å": {"C–H": 1.09, "Si–C": 1.86, "Si–Te": 2.53}, "neighbours": {"Si": "3 C (1 at 1.86 and 2 at 1.87 Å) and 1 Te at 2.53 Å [SiC₃Te tetrahedron, angles 105 to 112°]", "C1, C2 and C3": "3 H at 1.09 to 1.10 Å and 1 Si at 1.86 to 1.87 Å", "H1, H2, H3, H4, H5, H6, H7, H8 and H9": "1 C at 1.09 to 1.10 Å", "Te": "2 Si at 2.53 Å (101° apart)"}, "shortest_distances_of_other_pairs_Å": {"Si–Si": 3.89}, "lowest_mixture_of_other_formulas": [{"formula": "CH4", "space_group": "I-43m", "share_of_atoms": 0.833, "formation_energy_eV_per_atom": -0.258, "structure_is_from": "the Materials Project"}, {"formula": "SiC", "space_group": "P6_3mc", "share_of_atoms": 0.111, "formation_energy_eV_per_atom": -0.324, "structure_is_from": "the Materials Project"}, {"formula": "SiTe2", "space_group": "P2_1/c", "share_of_atoms": 0.056, "formation_energy_eV_per_atom": -0.082, "structure_is_by_analogy": true}], "energy_above_that_mixture_meV_per_atom": 28}, "notes_on_the_results": {"notes": ["DFT reaches this structure both by itself and after a learned potential has taken the relaxation's first steps. No distortion of lower symmetry was looked for, except any that an order of spins or orbitals brings, so the crystal may be unstable against one.", "Through its 3 C and 1 Te, Si shares a corner with 1 Si (Si–Te–Si 101°).", "The strongest bonds, judged by their lengths, form separate Si₂C₆H₁₈Te groups, and the shortest contact between those is H–H at 2.25 Å. Between atoms other than H it is C–C at 3.71 Å.", "The formation energy is relative to diamond Si, graphite, H₂ molecules and trigonal Te.", "The relaxed crystal is itself among the listed phases, one from the Materials Project, and the Materials Project or the COD lists a sample in its space group.", "No moments survive from a start with parallel spins.", "The band gap is indirect, from the zone-boundary point k = (0, 1, 0) to Γ. The least direct gap lies at Γ. Here k is in the reciprocal axes of the conventional cell."]}, "run_times": {"relaxation_and_ground_state": ["The learned potential PET-MAD, first guess at the structure, which DFT may not use (54 atoms): 29 s on 4 vCPUs (AMD EPYC).", "r²SCAN+rVV10 single point, 3 runs (54 atoms): from 3 s (12 k-points) to 11 s (18 k-points, spin-polarised) on 16 vCPUs, summing to 20 s.", "r²SCAN+rVV10 relaxation, 4 runs (54 atoms): from 9 s (12 k-points, 2 steps) to 39 s (18 k-points, 11 steps) on 16 vCPUs, summing to 69 s.", "r²SCAN+rVV10 single point with band energies, 2 runs (54 atoms, 18 k-points): 13 s (bands at 53 k-points) and 14 s (bands at 18 k-points) on 16 vCPUs (Intel Xeon).", "r²SCAN+rVV10+SOC single point with band energies (54 atoms, 12 k-points, bands at 9 k-points): 13 s on 16 vCPUs (Intel Xeon).", "Together these used 36 vCPU-minutes."]}}